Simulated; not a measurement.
{"material": "TiP on AlGaN₂(000-1)", "family": "contacts to nitride semiconductors", "design": {"semiconductor": "AlGaN2", "face": "(000-1)", "contact": "TiP"}, "name": "TiP on AlGaN₂(000-1)", "semiconductor": "AlGaN2", "semiconductor_face": "(000-1)", "contact": "TiP", "contact_structure": "relaxed from COD 9008969", "contact_space_group": "P6_3/mmc", "spin": "none, so any magnetic order is left out", "terminating_element": null, "segregated_element": null, "method": "Periodic cells of alternating semiconductor and contact, each with two interfaces and its own orientation of the contact, which takes the strain. The learned potential PET-MAD chose each cell's endings and arrangement. Our DFT code then relaxed all but the semiconductor's middle in r²SCAN (PAW, 480 eV). A barrier joins r²SCAN's Fermi level to the bulk's HSE06 band edges through the electrostatic potential in that middle, with spin–orbit coupling in the valence edge. It is the named face's, and the interface energy is the mean of that face's and the opposite one's. The interface energy is against the bulk semiconductor and the strained contact, whose strain energy is the learned potential's, at the chemical potentials given, which are in the middle of any range that is left free, and against the pure element for any added atoms. That with no reservoir has each cell at the potentials that favour it least, of those that the two crystals allow with the difference between the two mixed elements held as given. A relaxation has settled once its forces are under 0.12 eV/Å and the next step promises under 0.03 eV, or once they are under 0.35 eV/Å and two steps have gained under 0.03 eV.", "check_against_measurements": {"summary": "This method failed its comparison with measurements on such contacts. Against published electron barriers of 13 contacts on GaN and AlN, it was 1.16 eV off (root mean square), though studies of n-type and p-type layers differ by more than that among themselves. Within one study, the difference between two contacts was 1.00 eV off, which is worse than the 0.42 eV of predicting none. AlGaN₂, BN, most compounds and interface energies are unchecked. That comparison came before the search was made to favour stoichiometric faces, and a rerun of most of its cases was still worse than predicting none. The calculated gaps of GaN and AlN are 3.15 and 5.61 eV, against a measured 3.43 (Liu et al., MRS Proceedings) and 6.02 (Physical Review B 82, 075208, 2010). So these values are this method's, and aren't known to be a real contact's.", "properties": {}}, "notes": ["with one cell, the barrier is that of the arrangement found, and another search could give a different one", "across this face the ordered alloy is a stack of pure planes, and each face is tried with only three of its four endings, so which parent compound's layer the contact meets, and a surplus of up to a plane, needn't be a preference", "on this polar face the barrier is rough, as the potential's slope in the semiconductor's middle is followed in a straight line to the face", "every interface is clean and at 0 K; the search lets the outer 3 to 4 Å of each crystal mix, which for a reactive metal can take up most or all of the contact, as that may be only 11 Å thick", "the search is short and can miss the lowest arrangement, and the barriers have no image lowering or band bending", "the k-mesh is shifted to leave out the zone's centre, so states at a band's very edge aren't sampled; a negative barrier means that the Fermi level lies in the band, and its size is rough", "VASP supplied the band edges' small steps from the k-mesh to the true extrema, and the spin–orbit shift", "the two mixed elements' chemical potentials differ as the energies of formation of AlN and GaN do, or as nearly as the contact allows", "in choosing the cells, any more or less N than a stoichiometric face has was priced at whichever end of the semiconductor's range of chemical potentials favours it least", "AlGaN₂ is an ordered crystal, which stands for the alloy with equal parts", "the search could add or remove outer atoms, so the element that meets the contact needn't be the one that usually ends this face"], "caution": "Some of these results are doubtful; see the notes after them.", "electron_barrier_eV": 1.36, "hole_barrier_eV": 2.82, "hse06_band_gap_eV": 4.18, "interface_energy_J_per_m2": 0.16, "interface_energy_with_no_reservoir_J_per_m2": 2.15, "values_are": "means over the cells", "cells_without_a_result": 0, "barrier_standard_error_eV": 0.27, "barrier_standard_error_is": "from the 0.27 eV by which such a contact's cells usually scatter", "chemical_potentials_against_the_elements_eV": {"Al": -2.6, "Ga": -0.65, "N": -0.65, "Ti": -1.32, "P": -1.32}, "cells": [{"contact_face": "(0001)", "contact_strains_percent": [3.9, 3.9], "area_angstrom2": 34.3, "formula": "Al15Ga16N36P21Ti25", "electron_barrier_eV": 1.36, "hole_barrier_eV": 2.82, "interface_energy_J_per_m2": 0.16, "rough_electron_barrier_at_the_opposite_face_eV": 1.26, "k_mesh": [6, 6, 1], "largest_force_eV_per_angstrom": 0.085, "relaxation_settled": true, "thickest_mixed_layer_angstrom": 0.4, "contact_atoms": 46, "contact_atoms_over_3.6_angstrom_from_the_semiconductors": 33, "structure_from_the_learned_potential": {"lattice_angstrom": [[6.291, 0.0, 0.0], [3.145, 5.448, 0.0], [-1.035, 1.82, 43.227]], "species": ["Ti", "Ti", "Ti", "P", "P", "P", "Ti", "Ti", "Ti", "Ti", "N", "N", "N", "N", "Ga", "Ga", "Ga", "Ga", "N", "N", "N", "N", "Al", "Al", "Al", "Al", "N", "N", "N", "N", "Ga", "Ga", "Ga", "Ga", "N", "N", "N", "N", "Al", "Al", "Al", "Al", "N", "N", "N", "N", "Ga", "Ga", "Ga", "Ga", "N", "N", "N", "N", "Al", "Al", "Al", "Al", "N", "N", "N", "N", "Ga", "Ga", "Ga", "Ga", "N", "N", "N", "N", "Al", "Al", "Al", "Ti", "N", "N", "N", "N", "Ti", "Ti", "P", "P", "P", "Ti", "Ti", "Ti", "P", "P", "P", "Ti", "Ti", "Ti", "P", "P", "P", "Ti", "Ti", "Ti", "P", "P", "P", "Ti", "Ti", "Ti", "P", "P", "P", "Ti", "Ti", "Ti", "P", "P", "P"], "cartesian_positions_angstrom": [[8.346, 5.412, -14.037], [5.225, 3.68, -14.038], [2.138, 1.794, -14.035], [6.281, 1.813, -12.788], [3.14, 3.629, -12.633], [6.289, 5.442, -12.593], [3.128, 1.803, -10.813], [4.735, 4.524, -10.811], [7.867, 4.559, -10.811], [6.292, 1.813, -10.481], [1.609, 0.89, -9.906], [6.285, 3.665, -9.906], [4.69, 0.88, -9.904], [3.146, 3.627, -9.884], [3.147, 3.63, -7.933], [6.292, 3.64, -7.899], [1.582, 0.902, -7.899], [4.711, 0.902, -7.898], [3.147, 5.447, -7.287], [1.573, 2.723, -7.287], [4.72, 2.722, -7.287], [3.146, -0.001, -7.274], [0.002, -0.002, -5.374], [7.865, 2.724, -5.374], [6.292, 5.447, -5.361], [4.719, 2.723, -5.374], [4.719, 0.907, -4.822], [6.291, 3.63, -4.822], [1.573, 0.907, -4.822], [3.146, 3.63, -4.823], [4.718, 0.908, -2.846], [6.291, 3.632, -2.846], [1.573, 0.908, -2.846], [3.145, 3.632, -2.846], [0.0, 0.0, -2.178], [7.864, 2.724, -2.178], [6.291, 5.448, -2.178], [4.718, 2.724, -2.178], [0.0, 0.0, -0.286], [7.864, 2.724, -0.286], [6.291, 5.448, -0.286], [4.718, 2.724, -0.286], [4.718, 0.908, 0.286], [6.291, 3.632, 0.286], [1.573, 0.908, 0.286], [3.145, 3.632, 0.286], [4.718, 0.908, 2.252], [6.291, 3.632, 2.252], [1.573, 0.908, 2.252], [3.145, 3.632, 2.252], [0.0, 0.0, 2.919], [7.864, 2.724, 2.919], [6.291, 5.448, 2.919], [4.718, 2.724, 2.919], [0.0, 0.002, 4.802], [7.864, 2.723, 4.802], [6.292, 5.448, 4.798], [4.721, 2.724, 4.802], [4.712, 0.906, 5.402], [6.292, 3.638, 5.402], [1.577, 0.904, 5.402], [3.146, 3.632, 5.374], [3.146, 3.633, 7.305], [1.574, 0.902, 7.348], [4.711, 0.911, 7.348], [6.296, 3.638, 7.348], [1.584, 2.724, 7.991], [9.429, 5.439, 7.992], [4.713, 2.736, 7.992], [3.145, 0.001, 8.116], [1.591, 2.717, 9.853], [9.42, 5.438, 9.853], [4.718, 2.744, 9.854], [3.145, 0.001, 10.147], [3.146, 3.631, 10.473], [1.462, 0.942, 10.526], [6.318, 3.522, 10.526], [4.801, 0.986, 10.526], [6.297, 1.816, 12.105], [3.151, 3.633, 12.459], [5.271, 3.622, 13.486], [5.249, 0.027, 13.488], [2.08, 1.804, 13.489], [4.238, 5.454, 14.854], [7.319, 3.662, 14.853], [4.188, 1.782, 14.855], [6.297, 5.448, 16.364], [6.296, 1.816, 16.35], [3.151, 3.632, 16.371], [7.347, 3.638, 17.894], [4.202, 5.447, 17.895], [4.196, 1.818, 17.895], [8.394, 5.45, 19.204], [2.101, 1.818, 19.204], [5.248, 3.632, 19.204], [6.297, 5.449, 20.516], [6.297, 1.817, 20.515], [3.152, 3.633, 20.516], [7.344, 3.633, 22.039], [4.199, 5.448, 22.039], [4.199, 1.816, 22.039], [6.297, 5.449, 23.562], [6.297, 1.816, 23.562], [3.15, 3.632, 23.562], [8.393, 5.448, 24.876], [2.102, 1.816, 24.877], [5.248, 3.632, 24.875], [7.344, 3.633, 26.18], [4.2, 5.447, 26.18], [4.201, 1.817, 26.18], [6.297, 5.44, 27.722], [6.293, 1.818, 27.721], [3.156, 3.634, 27.723]]}, "structure_relaxed_in_r2scan": {"lattice_angstrom": [[6.291, 0.0, 0.0], [3.145, 5.448, 0.0], [-1.042, 1.82, 43.261]], "species": ["Ti", "Ti", "Ti", "P", "P", "P", "Ti", "Ti", "Ti", "Ti", "N", "N", "N", "N", "Ga", "Ga", "Ga", "Ga", "N", "N", "N", "N", "Al", "Al", "Al", "Al", "N", "N", "N", "N", "Ga", "Ga", "Ga", "Ga", "N", "N", "N", "N", "Al", "Al", "Al", "Al", "N", "N", "N", "N", "Ga", "Ga", "Ga", "Ga", "N", "N", "N", "N", "Al", "Al", "Al", "Al", "N", "N", "N", "N", "Ga", "Ga", "Ga", "Ga", "N", "N", "N", "N", "Al", "Al", "Al", "Ti", "N", "N", "N", "N", "Ti", "Ti", "P", "P", "P", "Ti", "Ti", "Ti", "P", "P", "P", "Ti", "Ti", "Ti", "P", "P", "P", "Ti", "Ti", "Ti", "P", "P", "P", "Ti", "Ti", "Ti", "P", "P", "P", "Ti", "Ti", "Ti", "P", "P", "P"], "cartesian_positions_angstrom": [[8.369, 5.398, -14.022], [5.208, 3.667, -14.021], [2.149, 1.82, -14.022], [6.295, 1.811, -12.811], [3.144, 3.63, -12.624], [6.291, 5.442, -12.616], [3.116, 1.83, -10.833], [4.719, 4.507, -10.832], [7.889, 4.555, -10.826], [6.289, 1.814, -10.477], [1.599, 0.894, -9.916], [6.289, 3.662, -9.915], [4.691, 0.89, -9.916], [3.144, 3.632, -9.838], [3.145, 3.632, -7.932], [6.291, 3.641, -7.934], [1.58, 0.903, -7.936], [4.71, 0.904, -7.935], [3.145, 5.455, -7.277], [1.566, 2.72, -7.277], [4.724, 2.72, -7.277], [3.145, -0.0, -7.276], [-0.0, 0.002, -5.382], [7.862, 2.723, -5.382], [6.29, 5.448, -5.376], [4.72, 2.723, -5.382], [4.717, 0.908, -4.809], [6.291, 3.632, -4.809], [1.573, 0.908, -4.809], [3.145, 3.632, -4.812], [4.718, 0.908, -2.846], [6.291, 3.632, -2.846], [1.573, 0.908, -2.846], [3.145, 3.632, -2.846], [0.0, 0.0, -2.178], [7.864, 2.724, -2.178], [6.291, 5.448, -2.178], [4.718, 2.724, -2.178], [0.0, 0.0, -0.286], [7.864, 2.724, -0.286], [6.291, 5.448, -0.286], [4.718, 2.724, -0.286], [4.718, 0.908, 0.286], [6.291, 3.632, 0.286], [1.573, 0.908, 0.286], [3.145, 3.632, 0.286], [4.718, 0.908, 2.252], [6.291, 3.632, 2.252], [1.573, 0.908, 2.252], [3.145, 3.632, 2.252], [0.0, 0.0, 2.919], [7.864, 2.724, 2.919], [6.291, 5.448, 2.919], [4.718, 2.724, 2.919], [-0.0, 0.002, 4.812], [7.864, 2.723, 4.812], [6.292, 5.449, 4.808], [4.72, 2.725, 4.812], [4.714, 0.907, 5.392], [6.293, 3.638, 5.392], [1.577, 0.905, 5.392], [3.146, 3.633, 5.367], [3.147, 3.633, 7.316], [1.576, 0.902, 7.358], [4.712, 0.911, 7.358], [6.297, 3.639, 7.358], [1.585, 2.724, 7.981], [9.431, 5.441, 7.981], [4.715, 2.735, 7.981], [3.147, 0.002, 8.084], [1.593, 2.72, 9.866], [9.423, 5.437, 9.867], [4.717, 2.744, 9.867], [3.147, 0.002, 10.124], [3.148, 3.634, 10.448], [1.486, 0.936, 10.484], [6.315, 3.545, 10.482], [4.786, 0.973, 10.484], [6.296, 1.818, 12.164], [3.148, 3.631, 12.436], [5.253, 3.6, 13.505], [5.273, 0.023, 13.506], [2.069, 1.827, 13.506], [4.264, 5.449, 14.846], [7.309, 3.689, 14.844], [4.166, 1.76, 14.845], [6.297, 5.448, 16.362], [6.296, 1.819, 16.357], [3.149, 3.633, 16.379], [7.352, 3.629, 17.881], [4.192, 5.444, 17.881], [4.201, 1.819, 17.881], [8.392, 5.45, 19.209], [2.103, 1.816, 19.209], [5.247, 3.633, 19.205], [6.295, 5.449, 20.538], [6.293, 1.82, 20.534], [3.151, 3.637, 20.537], [7.344, 3.633, 22.054], [4.2, 5.451, 22.054], [4.198, 1.817, 22.054], [6.302, 5.453, 23.572], [6.297, 1.811, 23.574], [3.144, 3.638, 23.575], [8.395, 5.449, 24.907], [2.103, 1.818, 24.902], [5.247, 3.632, 24.887], [7.333, 3.631, 26.231], [4.207, 5.44, 26.232], [4.207, 1.823, 26.231], [6.291, 5.447, 27.736], [6.3, 1.822, 27.734], [3.156, 3.627, 27.734]]}}], "notes_on_the_results": {"notes": ["in cell 1 one or more of the contact's atoms have at least four N neighbours, as in their nitride, which the mixed layer's thickness can miss; the barrier is that of this reacted interface", "in cell 1 the two interfaces together hold much more N than the semiconductor's formula gives, as the search could add and remove atoms; a real contact with less N to draw on could have another barrier", "the search could add or remove atoms at the chemical potentials given, as if from a reservoir, and the interface energy includes what that gained; had the two crystals been their only source, with pure elements left over or the alloy's proportions shifted, the same cells would give 2.15 J/m², or less if those elements reacted in turn"]}, "run_times": ["structure search with the learned potential PET-MAD (113 atoms): 562 s on 16 vCPUs (AMD EPYC).", "r²SCAN relaxation in our DFT code (113 atoms): 298 s on 16 vCPUs (AMD EPYC).", "r²SCAN single point in our DFT code (113 atoms): 829 s on 16 vCPUs (Intel Xeon)."]}